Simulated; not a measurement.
{"formula": "Na4Pu3ZrS8", "space_group": "R-3m", "property": "electric field gradients and quadrupole couplings", "method": {"name": "r²SCAN", "program": "dft", "known_error": "In our tests on 74 crystals, none a known magnet or with a U, 83 quadrupole couplings lay typically 10% from the measured ones, but small ones can be far off, and in four salts with nearly degenerate d orbitals Fe's Mössbauer splittings were mostly 1.6 to 3 times too large."}, "notes": ["The gradients are for atoms at rest. Vzz is the tensor's principal value of largest size. A coupling is the size of eQVzz/h, for the isotope's tabulated quadrupole moment Q (Stone, IAEA, INDC(NDS)-0833, 2021). A site's number counts its element's sites in the structure's order.", "Spin–orbit coupling is left out, which can move the gradients at and beside Pu. In our tests it moved some heavy elements' by next to nothing, and Bi's in Bi₂Se₃ by over half.", "The gradients are those of the magnetic state, whose order, uneven filling of the orbitals or slight distortion can give a site a gradient or an asymmetry that the structure's symmetry forbids. Where it makes a site's atoms differ, the largest is given. An NQR line leaves out the hyperfine field of that order, which would split it.", "The remaining notes are on the crystal's structure and ground state.", "A partly filled 5f shell has several states in r²SCAN, and a calculation can end in one that is up to 0.1 eV per atom above the lowest, with another gap and another ranking of the magnetic orders. In our tests, r²SCAN's volumes for metals with moments on plutonium ran from 6% too small to 10% too large.", "The ground state's moments on plutonium are the spins alone, without the orbital moments that spin–orbit coupling brings. The real moments on plutonium, and their order, may be quite different, and in many such metals they vanish.", "DFT can miss strong correlation in the 5f bands of plutonium, so the real states at the Fermi level may be quite different.", "r²SCAN can give a metal moments that are too large, or that the real one lacks, and can choose the wrong order."], "caution": "Some of these results are doubtful; see the notes after them.", "structure": {"cell": {"a": 8.015, "c": 19.784}, "sites": [["Na", "3a", 0, 0, 0], ["Na", "9e", 0.5, 0, 0], ["Pu", "9d", 0.5, 0, 0.5], ["Zr", "3b", 0, 0, 0.5], ["S", "6c", 0, 0, 0.2458], ["S", "18h", 0.1564, 0.8436, 0.5751]], "relaxed_in": "r²SCAN", "starting_structure": "a calculated one from the Alexandria database"}, "values": {"sites": {"Na1": {"Vzz_1e21_V_per_m2": -0.04, "asymmetry": 0.0, "Vzz_axis": "along c", "isotope": "23Na", "quadrupole_coupling_size_MHz": 0.101, "highest_NQR_line_MHz": 0.051}, "Na2": {"Vzz_1e21_V_per_m2": 0.23, "asymmetry": 0.47, "Vzz_axis": "at right angles to c", "isotope": "23Na", "quadrupole_coupling_size_MHz": 0.583, "highest_NQR_line_MHz": 0.302}, "Pu": {"Vzz_1e21_V_per_m2": null}, "Zr": {"Vzz_1e21_V_per_m2": -0.95, "asymmetry": 0.0, "isotope": "91Zr", "quadrupole_coupling_size_MHz": 4.03, "highest_NQR_line_MHz": 1.21}, "S1": {"Vzz_1e21_V_per_m2": 0.32, "asymmetry": 0.0, "isotope": "33S", "quadrupole_coupling_size_MHz": 0.538, "highest_NQR_line_MHz": 0.269}, "S2": {"Vzz_1e21_V_per_m2": 2.56, "asymmetry": 0.13, "isotope": "33S", "quadrupole_coupling_size_MHz": 4.3, "highest_NQR_line_MHz": 2.16}}}, "ground_state": {"method": "r²SCAN", "program": "dft", "energy_above_hull_meV_per_atom": 15, "magnetic_order": "ferromagnetic", "kind_of_order_is_decided_in_this_method": false}, "notes_on_the_results": {"notes": ["In 10²¹ V/m², Vzz comes out as +17.3 (asymmetry 0.18) at Pu. That isn't given as a value, since the f shell may be partly filled, and this calculation can't be relied on for which of its orbitals are filled.", "At Zr, S1 and S2, a coarser mesh of k-points may change the gradient by up to a quarter, or by 0.04 × 10²¹ V/m² where it is small.", "The remaining notes are on the crystal's structure and ground state.", "The magnetic order is undecided, since the lowest states are too close to rank with confidence.", "Spin–orbit coupling takes the ground state's density of states at the Fermi level from 0.51 to 0.74 per eV per atom. So large a change may come from a sharp peak, and is then unreliable."]}, "run_times": {"this_property": ["r²SCAN single point with electric field gradients, 2 runs (16 atoms, spin-polarised): 91 s (6×6×6 k-mesh) and 1.9 min (8×8×8 k-mesh) on 16 vCPUs (Intel Xeon)."]}}